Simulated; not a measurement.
{"formula": "K2SrV3F12", "space_group": "C2/m", "property": "effective masses", "method": {"name": "r²SCAN+U without spin–orbit coupling or phonons, as the bare bands' conductivity masses, averaged over each edge's carriers at 300 K", "program": "The DFT code and BoltzTraP2 26.3.1"}, "notes": ["A carrier's mass is the harmonic mean over directions.", "The distance to the next band is the least at one k-point, among the states within 0.1 eV of the edge.", "A density-of-states mass is that of one band with both spins which would hold as many carriers.", "The moments are held in their order, which a real crystal may have lost at 300 K. Another order, even of nearly the same energy, can halve or double a heavy mass.", "Values are capped at 50 mₑ. A heavier mass is only rough, and the interpolation's noise can make it far too light.", "These masses can depend strongly on the U, and with the same U two codes differed by a quarter in one of our tests. Real carriers in such a crystal may hop as small polarons, which are left out.", "Coordinates of k are in the reciprocal axes of the conventional cell.", "The remaining notes are on the crystal's structure and ground state.", "In our tests on five chlorides and bromides, the gap in r²SCAN with a U was up to 1.5 eV too narrow. We have tested no fluoride, whose gap may be several eV too narrow.", "r²SCAN+U can choose the wrong magnetic order, or give one to a crystal that really has none.", "With a U, an order of the d orbitals can distort a crystal far more than it really does."], "caution": "Some of these results are doubtful; see the notes after them.", "structure": {"cell": {"a": 12.542, "b": 7.478, "c": 8.029, "beta": 128.8}, "sites": [["K", "4i", 0.3601, 0, 0.7087], ["Sr", "2a", 0, 0, 0], ["V", "2c", 0, 0, 0.5], ["V", "4e", 0.25, 0.25, 0], ["F", "4i", 0.0965, 0, 0.3671], ["F", "4i", 0.2308, 0, 0.0741], ["F", "8j", 0.0866, 0.2971, 0.9639], ["F", "8j", 0.1427, 0.1873, 0.7014]], "relaxed_in": "r²SCAN+U (U = 1 eV on V)", "starting_structure": "a calculated one from the Alexandria database"}, "values": {"electron_mass_mₑ": 14, "electron_masses_by_direction_mₑ": {"at 14° from the normal to the ab plane": 6.7, "along b": 17, "at 14° from a": "over 50"}, "electron_density_of_states_mass_mₑ": 10, "effective_density_of_conduction_states_at_300_K_per_cm3": 8.3e+20, "conduction_bottom_at": "zone-boundary point k = (1, 0, 0)", "distance_to_the_next_conduction_band_of_its_spin_eV": 0.0, "distance_to_the_conduction_bottom_of_the_other_spin_eV": 1.8, "hole_mass_mₑ": 3.5, "hole_masses_by_direction_mₑ": {"at 11° from the normal to the ab plane": 1.6, "along b": 4.7, "at 11° from a": "over 50"}, "hole_density_of_states_mass_mₑ": 3.4, "effective_density_of_valence_states_at_300_K_per_cm3": 1.5e+20, "valence_top_at": "zone-boundary point k = (0, 0, 0.5)", "distance_to_the_next_valence_band_of_its_spin_eV": 0.2, "distance_to_the_valence_top_of_the_other_spin_eV": "over 3"}, "ground_state": {"method": "r²SCAN+U", "program": "dft", "energy_above_hull_meV_per_atom": 26, "magnetic_order": "ferromagnetic", "kind_of_order_is_decided_in_this_method": false}, "notes_on_the_results": {"notes": ["Electrons, whose edge lies at the zone-boundary point k = (1, 0, 0): 6.67 mₑ at 14° from the normal to the ab plane, 16.9 along b and 150 at 14° from a, with a harmonic mean of 13.9. Their density-of-states mass, that of one band with both spins which would hold as many carriers as all their valleys do, is 10.3 mₑ. At the edge's own wavevector, the next band of its spin lies 0.04 eV higher. Among the states within 0.1 eV of the edge, that vertical distance falls to zero. The other spin's edge lies about 1.80 eV higher.", "Holes, whose edge lies at the zone-boundary point k = (0, 0, 0.5): 1.58 mₑ at 11° from the normal to the ab plane, 4.72 along b and 370 at 11° from a, with a harmonic mean of 3.53. Their density-of-states mass, that of one band with both spins which would hold as many carriers as all their valleys do, is 3.35 mₑ. At the edge's own wavevector, the next band of its spin lies 0.28 eV lower. Among the states within 0.1 eV of the edge, that vertical distance falls to about 0.20 eV. The other spin's edge lies about 4.83 eV lower.", "The gap of these bands, 0.25 eV, is well under HSE06's, 0.93, but HSE06 can overstate the gaps of such compounds, so either may be the nearer.", "The real crystal may be a metal, without these band edges.", "The remaining notes are on the crystal's structure and ground state.", "The crystal's relaxation moved far from the starting structure.", "The crystal's relaxation began in space group R-3m with 18 atoms in the primitive cell, and didn't keep that symmetry.", "The magnetic order is undecided, since the lowest states are too close to rank with confidence."], "on_the_method": {"known_error": "We have no test on magnets or on bands as narrow as its electrons' and holes', whose masses depend strongly on the functional and the U, and whose real carriers often hop as small polarons."}}, "run_times": {"this_property": ["r²SCAN+U single point with band energies, 5 runs (18 atoms, 144 k-points, spin-polarised): from 29 s (bands at 205 k-points) to 1.7 min (bands at 320 k-points) on 16 vCPUs, summing to 4.8 min.", "BoltzTraP2, band interpolation and Boltzmann transport (18 atoms, 5 bands, 486 irreducible k-points): 4 s on 4 vCPUs (AMD EPYC).", "Together these used 78 vCPU-minutes."]}}